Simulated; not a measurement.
{"material": "amorphous SiO₂/largely crystalline HfO₂ with an oxide layer of 75% Nb and 25% Ge", "family": "dipole layers between amorphous silica and largely crystalline hafnia", "design": {"dopant": "Ge", "codopant": "Nb", "share": 75}, "added_cations_1e14_per_cm2": {"Ge": 1.81, "Nb": 5.44}, "method": "Learned potentials made this structure. NEP89 quenched the two films, and PET-MAD relaxed them, and then, with every mass set to 25 u, melted the middle of the stack at 5000 K, held it at 3200 K for 4.5 ps, cooled it to 1400 K in 9 ps and then to 100 K, and relaxed it. r²SCAN at 500 eV (PAW, Γ point, dipole correction) then relaxed it for up to 12 steps, towards 0.12 eV/Å. Atoms tagged 0 stayed where the potentials put them, and those tagged 2 moved as one body. The undoped stacks' and crystalline oxides' values were calculated beforehand in the DFT code, with the same PAW files. A threshold shift is the vacuum step of a blank, which is the same stack with a layer of HfO₂, less this stack's.", "check_against_measurements": "This method missed its check: for six elements, differences between mean shifts were 0.32 V off, where 0.25 was allowed and predicting no change gives 0.44. That supports a large change's direction, and not its size. The other quantities are unchecked. No measured shift was compared for Ge. No measured shift was compared for Nb.", "limits": "There is no silicon channel, gate metal or fixed charge, and the layer was put at the interface by hand. The potentials have no explicit long-range electrostatics. PET-MAD's energies favour large dipoles more than r²SCAN's do, so it probably exaggerates differences between layers. The slab's free faces can set its gap. The melt's height is fixed by an assumed volume for each oxide, which the added thickness mostly repeats.", "note": "This is one small glass. Its step scatters from glass to glass by 0.6 to 1.2 V, depending on the layer, so only the mean of many is a prediction. A state's shares are as the DFT code divides it among the atoms, and another division would give other shares.", "zero_of_the_shifts": "The blank only adds HfO₂ to HfO₂, which should shift nothing, yet its vacuum step lies 0.26 ± 0.05 V from that of the stack with no layer, for an unknown cause. So the zero of these shifts is unsure by about that much, and those from the blank were mostly more negative than the measured ones. This layer's mean shift is negative from the blank and positive from the stack with no layer, so the calculation doesn't show which way it moves a threshold.", "threshold_shift_of_all_cells_V": {"mean": -0.16, "standard_error": 0.061, "cells": 126, "mean_from_the_stack_with_no_layer": 0.1}, "r2SCAN": {"vacuum_step_hafnia_less_silica_eV": -1.088, "slab_gap_eV": 3.527, "highest_filled_state_shares": {"Si": 0.0, "O": 0.96, "Hf": 0.04, "Ge": 0.0, "Nb": 0.0}, "lowest_empty_state_shares": {"Si": 0.01, "O": 0.32, "Hf": 0.06, "Ge": 0.01, "Nb": 0.6}, "threshold_shift_V": -0.829, "largest_force_left_eV_per_angstrom": 0.068, "dopants": {"Ge": {"effective_coordination_number": 3.95, "oxygen_bond_angstrom": 1.748, "share_of_its_oxygens_on_Si": 0.12, "share_of_its_oxygens_on_Hf": 0.62}, "Nb": {"effective_coordination_number": 4.39, "oxygen_bond_angstrom": 1.888, "share_of_its_oxygens_on_Si": 0.35, "share_of_its_oxygens_on_Hf": 0.42}}, "Si_O_Si_bridges": 39, "oxygens_on_one_Si": 18, "O_O_bonds": 0}, "structure_from_the_learned_potentials": {"cell_angstrom": [10.5, 10.5, 29.0], "elements": "Si Si O O Si O Si O O O O O Si O O O Si O O O O Si O O Si O O O O O Si O O O O O O Si O O Si O O O Si O O O O O O Si O Si O O O Si O Si Si O Si Si Si Si Si O Si O Si O O O O Hf O Hf O O Hf O O Hf Hf Hf O Hf Hf O Hf O O O O O O O O Hf Hf O O O Hf Hf O Hf O O O O O Hf O O Hf Hf O O O Hf O O O O O Hf O O O Hf Hf O O O O Hf Hf Hf O O O O O O O Ge O O O Nb O Nb O O O Nb O Nb O Nb O O O O O O O Ge Nb", "tags": "111011001010100101001111001110011000111011100111001000000111101000000110222122221111121121111222212122212212221121122211112111211122212211212121111111111111111111111111111", "positions_angstrom": [[4.814, 4.149, 16.995], [10.237, 5.199, 10.837], [0.689, 6.492, 10.869], [8.092, 8.083, 7.474], [0.209, 2.887, 8.786], [2.226, 8.969, 18.548], [3.524, 4.917, 7.499], [3.116, 3.634, 6.555], [9.073, 0.018, 11.352], [4.098, 6.416, 5.007], [6.999, 3.689, 10.092], [0.769, 2.7, 5.578], [9.67, 10.037, 12.81], [2.774, 8.664, 5.977], [2.64, 6.227, 7.14], [7.698, 1.332, 9.403], [5.498, 5.743, 5.639], [0.25, 4.323, 9.559], [1.29, 6.825, 5.051], [4.812, 10.078, 5.571], [3.969, 10.254, 10.605], [4.407, 5.297, 10.395], [9.987, 8.623, 18.203], [1.357, 10.121, 9.711], [6.309, 0.128, 5.765], [5.06, 5.32, 7.146], [10.19, 0.634, 13.906], [3.574, 6.18, 11.452], [3.516, 4.863, 9.109], [6.863, 2.955, 7.209], [2.055, 2.389, 6.534], [5.25, 2.135, 9.067], [2.566, 8.116, 9.796], [10.346, 6.828, 7.392], [1.585, 2.335, 8.092], [8.13, 5.674, 8.486], [4.48, 2.183, 14.955], [8.822, 1.408, 10.577], [5.712, 1.571, 11.56], [6.619, 6.899, 5.583], [8.91, 3.618, 12.813], [10.2, 1.827, 9.863], [0.35, 9.002, 12.237], [3.594, 10.123, 8.006], [2.75, 7.057, 5.746], [10.272, 4.327, 12.202], [5.889, 5.971, 10.081], [5.342, 9.955, 12.961], [6.418, 1.572, 5.006], [9.166, 7.465, 5.151], [8.536, 2.41, 11.819], [3.431, 10.082, 6.4], [10.021, 4.987, 5.641], [7.791, 7.989, 5.866], [2.642, 0.963, 6.036], [6.151, 4.342, 5.032], [6.517, 0.387, 7.35], [3.071, 5.969, 12.963], [8.441, 9.204, 13.478], [2.939, 9.703, 9.469], [5.674, 2.788, 10.505], [9.66, 3.036, 7.561], [7.358, 5.254, 9.886], [9.029, 7.041, 8.313], [10.364, 6.546, 5.781], [6.956, 3.012, 5.575], [6.589, 1.735, 8.236], [8.534, 3.008, 5.179], [9.867, 3.431, 5.986], [9.442, 3.308, 14.337], [4.575, 0.447, 11.946], [7.341, 9.453, 5.313], [6.086, 7.259, 23.988], [8.478, 9.008, 21.981], [3.278, 0.258, 23.935], [5.964, 5.273, 19.84], [5.757, 2.008, 22.177], [9.895, 0.254, 22.466], [6.085, 0.259, 23.988], [3.228, 9.009, 21.978], [7.884, 4.689, 15.242], [0.344, 2.955, 17.613], [1.963, 3.556, 19.653], [7.157, 1.512, 20.157], [1.93, 4.324, 17.359], [7.229, 9.008, 23.565], [2.066, 7.341, 20.345], [10.337, 1.932, 15.534], [4.644, 7.258, 22.461], [1.604, 6.573, 13.316], [0.745, 8.92, 19.875], [3.83, 3.077, 17.767], [8.916, 1.816, 19.09], [5.757, 5.508, 22.176], [3.228, 2.009, 21.979], [0.836, 0.255, 23.991], [3.228, 5.511, 21.979], [6.926, 3.28, 19.268], [8.526, 3.759, 23.94], [8.834, 3.793, 18.52], [1.981, 5.505, 23.566], [6.085, 3.759, 23.99], [0.506, 9.007, 22.178], [6.152, 3.537, 16.237], [7.23, 5.507, 23.566], [1.981, 2.006, 23.566], [8.449, 2.699, 16.542], [7.23, 2.007, 23.566], [0.836, 3.756, 23.994], [3.276, 3.758, 23.934], [7.951, 5.492, 19.526], [4.817, 6.951, 20.217], [8.478, 2.009, 21.982], [3.655, 2.168, 19.66], [10.071, 7.216, 20.31], [3.278, 7.258, 23.937], [9.893, 7.256, 22.466], [4.644, 3.759, 22.462], [5.127, 0.914, 20.162], [10.049, 3.783, 20.337], [8.656, 5.305, 17.037], [1.283, 5.466, 20.142], [0.505, 5.506, 22.179], [3.599, 7.398, 16.904], [5.418, 5.306, 17.955], [0.202, 5.441, 18.454], [0.505, 2.006, 22.181], [6.783, 9.788, 14.334], [4.676, 3.836, 20.416], [2.144, 0.976, 19.371], [0.837, 7.256, 23.991], [1.982, 9.005, 23.565], [9.893, 3.756, 22.467], [7.046, 1.189, 14.702], [8.527, 7.258, 23.941], [8.527, 0.257, 23.939], [6.367, 5.984, 15.372], [9.033, 6.776, 18.498], [4.645, 0.26, 22.463], [0.445, 1.975, 19.577], [5.756, 9.009, 22.175], [10.362, 0.161, 20.405], [8.478, 5.51, 21.981], [3.722, 4.867, 16.045], [1.696, 2.611, 15.269], [3.303, 1.26, 12.64], [1.06, 5.474, 15.926], [9.744, 9.424, 16.64], [0.042, 0.417, 16.793], [7.414, 10.108, 19.498], [2.721, 5.728, 18.591], [0.709, 8.397, 10.452], [0.133, 8.342, 15.562], [3.467, 7.62, 18.838], [9.192, 6.121, 14.456], [8.628, 5.61, 10.853], [9.59, 7.983, 9.535], [3.13, 2.605, 13.988], [4.647, 3.857, 11.116], [4.825, 6.969, 15.578], [5.671, 8.661, 15.614], [0.372, 6.665, 14.752], [8.035, 9.643, 16.322], [4.046, 6.885, 13.897], [7.337, 7.717, 18.035], [7.556, 4.379, 13.249], [4.913, 8.964, 18.524], [6.197, 0.873, 17.456], [3.106, 4.396, 13.328], [6.869, 1.892, 16.265], [6.6, 9.435, 18.009]]}, "structure_after_r2SCAN": {"cell_angstrom": [10.5, 10.5, 29.0], "elements": "Si Si O O Si O Si O O O O O Si O O O Si O O O O Si O O Si O O O O O Si O O O O O O Si O O Si O O O Si O O O O O O Si O Si O O O Si O Si Si O Si Si Si Si Si O Si O Si O O O O Hf O Hf O O Hf O O Hf Hf Hf O Hf Hf O Hf O O O O O O O O Hf Hf O O O Hf Hf O Hf O O O O O Hf O O Hf Hf O O O Hf O O O O O Hf O O O Hf Hf O O O O Hf Hf Hf O O O O O O O Ge O O O Nb O Nb O O O Nb O Nb O Nb O O O O O O O Ge Nb", "tags": "111011001010100101001111001110011000111011100111001000000111101000000110222122221111121121111222212122212212221121122211112111211122212211212121111111111111111111111111111", "positions_angstrom": [[4.933, 3.6, 17.029], [10.226, 5.101, 10.892], [0.721, 6.362, 10.84], [8.092, 8.083, 7.474], [0.19, 2.797, 8.784], [2.599, 8.293, 18.659], [3.524, 4.917, 7.499], [3.116, 3.634, 6.555], [9.111, -0.162, 11.299], [4.098, 6.416, 5.007], [7.058, 3.625, 10.107], [0.769, 2.7, 5.578], [9.721, 9.788, 12.729], [2.774, 8.664, 5.977], [2.64, 6.227, 7.14], [7.684, 1.268, 9.405], [5.498, 5.743, 5.639], [0.193, 4.167, 9.647], [1.29, 6.825, 5.051], [4.812, 10.078, 5.571], [4.056, 10.128, 10.586], [4.436, 5.21, 10.377], [10.311, 8.051, 18.184], [1.43, 10.021, 9.765], [6.309, 0.128, 5.765], [5.06, 5.32, 7.146], [10.261, 0.329, 13.853], [3.584, 6.053, 11.443], [3.526, 4.803, 9.1], [6.863, 2.955, 7.209], [2.055, 2.389, 6.534], [5.262, 2.116, 9.077], [2.643, 8.011, 9.703], [10.346, 6.828, 7.392], [1.585, 2.335, 8.092], [8.13, 5.674, 8.486], [4.681, 1.881, 14.86], [8.868, 1.235, 10.525], [5.761, 1.479, 11.559], [6.619, 6.899, 5.583], [9.011, 3.37, 12.862], [10.212, 1.614, 9.737], [0.444, 8.816, 12.181], [3.594, 10.123, 8.006], [2.75, 7.057, 5.746], [10.276, 4.265, 12.284], [5.91, 5.898, 10.071], [5.444, 9.779, 12.892], [6.418, 1.572, 5.006], [9.166, 7.465, 5.151], [8.684, 2.247, 11.769], [3.431, 10.082, 6.4], [10.021, 4.987, 5.641], [7.791, 7.989, 5.866], [2.642, 0.963, 6.036], [6.151, 4.342, 5.032], [6.517, 0.387, 7.35], [3.12, 5.713, 12.944], [8.509, 8.903, 13.359], [2.999, 9.613, 9.46], [5.735, 2.716, 10.524], [9.66, 3.036, 7.561], [7.388, 5.2, 9.888], [9.029, 7.041, 8.313], [10.364, 6.546, 5.781], [6.956, 3.012, 5.575], [6.589, 1.735, 8.236], [8.534, 3.008, 5.179], [9.867, 3.431, 5.986], [9.577, 2.957, 14.353], [4.656, 0.316, 11.929], [7.341, 9.453, 5.313], [6.329, 6.541, 23.985], [8.721, 8.29, 21.977], [3.521, -0.46, 23.932], [6.219, 4.581, 19.874], [6.0, 1.291, 22.174], [10.138, -0.463, 22.463], [6.328, -0.459, 23.985], [3.472, 8.292, 21.975], [7.969, 4.246, 15.318], [0.554, 2.376, 17.656], [2.203, 2.82, 19.921], [7.354, 0.862, 20.122], [2.025, 3.788, 17.198], [7.472, 8.29, 23.562], [2.336, 6.598, 20.359], [10.464, 1.483, 15.528], [4.887, 6.541, 22.458], [1.662, 6.324, 13.293], [1.054, 8.241, 19.903], [3.979, 2.488, 17.772], [9.152, 1.177, 19.108], [6.0, 4.79, 22.173], [3.471, 1.292, 21.976], [1.079, -0.463, 23.988], [3.471, 4.794, 21.976], [7.198, 2.687, 19.297], [8.769, 3.042, 23.937], [9.106, 3.191, 18.548], [2.224, 4.788, 23.563], [6.328, 3.042, 23.986], [0.749, 8.289, 22.175], [6.344, 3.01, 16.367], [7.474, 4.79, 23.563], [2.224, 1.288, 23.563], [8.667, 2.114, 16.588], [7.473, 1.29, 23.563], [1.079, 3.039, 23.991], [3.519, 3.04, 23.931], [8.169, 4.946, 19.493], [5.053, 6.266, 20.265], [8.721, 1.292, 21.978], [3.855, 1.506, 19.621], [10.331, 6.568, 20.294], [3.521, 6.541, 23.934], [10.136, 6.538, 22.463], [4.888, 3.042, 22.459], [5.333, 0.235, 20.14], [10.267, 3.149, 20.336], [8.902, 4.705, 17.046], [1.524, 4.73, 20.157], [0.749, 4.788, 22.176], [3.738, 6.763, 16.876], [5.51, 4.732, 18.044], [0.432, 4.784, 18.448], [0.748, 1.289, 22.178], [6.855, 9.436, 14.242], [4.953, 3.117, 20.418], [2.35, 0.324, 19.234], [1.08, 6.538, 23.988], [2.225, 8.287, 23.562], [10.136, 3.038, 22.464], [7.154, 0.772, 14.758], [8.77, 6.541, 23.938], [8.77, -0.461, 23.936], [6.44, 5.503, 15.522], [9.31, 6.185, 18.486], [4.888, -0.458, 22.46], [0.679, 1.297, 19.609], [5.999, 8.291, 22.172], [10.64, -0.534, 20.411], [8.721, 4.793, 21.978], [3.86, 4.25, 16.001], [1.829, 2.276, 15.342], [3.371, 1.08, 12.648], [1.184, 5.048, 15.87], [9.951, 8.945, 16.688], [0.301, -0.081, 16.694], [7.652, 9.449, 19.499], [2.912, 5.009, 18.566], [0.785, 8.26, 10.399], [0.28, 7.904, 15.518], [3.733, 6.846, 18.877], [9.195, 5.768, 14.551], [8.635, 5.552, 10.881], [9.611, 7.934, 9.548], [3.269, 2.384, 14.042], [4.702, 3.784, 11.108], [4.975, 6.599, 15.558], [5.845, 8.282, 15.567], [0.42, 6.238, 14.724], [8.259, 9.253, 16.345], [4.172, 6.52, 13.892], [7.725, 7.19, 17.836], [7.62, 4.034, 13.324], [5.237, 8.144, 18.456], [6.42, 0.344, 17.579], [3.136, 4.134, 13.268], [7.071, 1.37, 16.375], [6.857, 8.834, 17.971]]}, "run_times": ["melt and quench of 2 cells with the learned potential PET-MAD, 64 runs (171 atoms): 3,231 to 6,951 s each on 4 vCPUs (AMD EPYC).", "r²SCAN relaxation, 127 runs (171 atoms): 97 to 907 s each on 16 vCPUs (AMD EPYC, Intel Xeon).", "HSE06 single point, 4 runs (171 atoms): 388 to 1,281 s each on 16 vCPUs (AMD EPYC, Intel Xeon)."]}